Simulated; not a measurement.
{"formula": "Mn5Ru3", "space_group": "Pmmm", "property": "optical response and colour of a metal", "method": {"name": "r²SCAN", "program": "dft", "known_error": "In our tests on 21 metals, its reflectance near 633 nm missed the measured one by 4 percentage points in the median, but by 19 to 28 in copper, TiN and AuAl₂, and in an earlier test by 38 in VN."}, "notes": ["The spectrum is that of independent particles, without local fields or spin–orbit coupling. The free electrons' damping isn't calculated, but taken as 0.1 eV. The transitions between bands are smeared by 0.1 eV, and their lifetimes, which would smooth peaks and dips, are left out.", "A reflectance is a flat surface's at normal incidence, and the colour is that of its mirror reflection in daylight. They and ε are means over polarisations. The film is free-standing and has that mean ε, and the sunlight is AM1.5G. The sphere is far smaller than the wavelength, and a value for a range is a mean over photon energy. The dip is the lowest clear local minimum from 390 to 750 nm, and its place is only rough.", "These are the figures of the magnetic order that is given, and can change much with that order. The plasma energy and colour can be far off if the moments are false.", "The lowest plasmon is taken as the first energy at which ε₁ rises through zero with an ε₂ under 2, or under 5 if that zero is sharp.", "The remaining notes are on the crystal's structure and ground state.", "r²SCAN can give a metal moments that are too large, or that the real one lacks, and can choose the wrong order.", "r²SCAN's large moments on Mn made several metals' volumes over 5% too large in our tests."], "values": {"unscreened_plasma_energy_of_free_electrons_eV": 3.75, "least_unscreened_plasma_energy_over_polarisations_eV": 3.29, "polarisation_of_plasmon_and_onset": "along a", "lowest_plasmon_eV": null, "interband_onset_eV": null, "reflectance_percent": {"450 nm": 53, "550 nm": 50, "633 nm": 53, "650 nm": 54}, "permittivity_at_633_nm": {"ε1": 1.5, "ε2": 21}, "dip_in_reflectance": {"wavelength_nm": 560, "reflectance_percent": 50}, "interband_ε2": {"0.5 eV": 85, "0.75 eV": 60, "1 eV": 45, "1.25 eV": 34, "1.5 eV": 27, "2 eV": 20, "3 eV": 23, "5 eV": 9.4}, "colour_CIELAB": {"L*": 77, "a*": 2, "b*": -2, "C*": 3}, "sunlight_absorbed_by_an_opaque_piece_percent": 40, "daylight_through_a_10_nm_film_percent": 21, "width_of_hyperbolic_range_eV": 0.0, "absorption_of_a_small_sphere_in_water_um2_per_um3": {"400 to 700 nm": 11, "700 to 1350 nm": 4.7}, "mean_interband_ε2_from_800_to_2500_nm": 47}, "structure": {"cell": {"a": 3.098, "b": 4.203, "c": 8.383}, "sites": [["Mn", "1a", 0, 0, 0], ["Mn", "1c", 0, 0, 0.5], ["Mn", "1f", 0.5, 0.5, 0], ["Mn", "2r", 0, 0.5, 0.2527], ["Ru", "1h", 0.5, 0.5, 0.5], ["Ru", "2s", 0.5, 0, 0.2471]], "relaxed_in": "r²SCAN", "starting_structure": "a calculated one from the Alexandria database"}, "ground_state": {"method": "r²SCAN", "program": "dft", "energy_above_hull_meV_per_atom": 20, "magnetic_order": "ferrimagnetic"}, "notes_on_the_results": {"notes": ["The free electrons' plasma energy is 3.75 eV (4.3 along a, 3.6 along b and 3.3 along c). The plasmon is given for light polarised along a, where the crystal conducts best. That polarisation's ε₁ first rises through zero at 1.44 eV, but with an ε₂ of 25 that is too damped to count as a plasmon. That polarisation has no plasmon up to 24 eV.", "For light polarised along a, the ε₂ of the transitions between bands is already over 1 at 0.3 eV, the lowest energy that is looked at, so no onset is given.", "At 633 nm, by axis, ε is 3.2 + 22i along a, −0.75 + 19i along b and 2.0 + 21i along c.", "The absorption of a small sphere of it in water has no strong, clear peak between 0.5 and 5 eV, but rises to 50 μm² per μm³ by 5 eV. The sphere's plasmon needs ε₁ near −3.5 and a small ε₂.", "From 1.45 eV to 2.00 eV, ε₁ is negative for one polarisation and positive for another, and that is the widest of several such stretches. But to count as hyperbolic it has to be larger in size than ε₂ in both, and no such range is 0.05 eV wide. Within that stretch it comes nearest at 1.83 eV, where ε is 3.0 + 23i along a, −2.8 + 21i along b and 0.66 + 22i along c."]}, "run_times": {"this_property": ["r²SCAN single point with independent-particle optics (8 atoms, 800 k-points, 400-point k-mesh for the optics, 145 bands, k·p interpolation between the k-points, spin-polarised): 86 s on 16 vCPUs (Intel Xeon)."]}}